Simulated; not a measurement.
{"formula": "La3PtSi2", "space_group": "Pnma", "property": "relaxed structure and formation energy", "method": {"name": "r²SCAN", "program": "dft", "known_error": "On alloys and other crystals with few anions or none in our tests, it missed measured formation enthalpies by 0.05 eV per atom and volumes by 1.5% on average. Its competing phases and elements may have used any of our builds. Put on one zero, their energies agreed within 0.13 meV per atom in nine of ten, but about one magnetic run in fifty ended in another state."}, "notes": ["The values with spin–orbit coupling rest on a further run, with no atom moved and the spins started along c. All the others leave it out.", "The hull is built from a list of measured and predicted phases of these elements, in the same method. Most of those were relaxed by a learned potential and then loosely by DFT, which in a few left the potential's cell as it was.", "In our tests the cohesive energies of 22 transition metals missed by 0.4 eV per atom on average, and a compound carries its elements' errors in proportion.", "The states at the Fermi level are averaged over about 0.1 eV.", "A label such as La1 counts that element's sites, in the structure's order.", "The formation energy is relative to double hcp La, fcc Pt and diamond Si.", "Our list of phases has no other structure of this formula, so none was compared."], "caution": "Some of these results are doubtful; see the notes after them.", "structure": {"cell": {"a": 12.08, "b": 4.41, "c": 12.107}, "sites": [["La", "4c", 0.0621, 0.25, 0.1246], ["La", "4c", 0.2101, 0.25, 0.8061], ["La", "4c", 0.3831, 0.25, 0.0562], ["Pt", "4c", 0.1269, 0.25, 0.3667], ["Si", "4c", 0.302, 0.25, 0.4926], ["Si", "4c", 0.4713, 0.25, 0.811]], "relaxed_in": "r²SCAN", "before_relaxation": {"source": "a calculated one from the Alexandria database", "space_group": "Pnma", "cell": {"a": 12.053, "b": 4.409, "c": 11.941}, "sites": [["La", "4c", 0.0592, 0.25, 0.1213], ["La", "4c", 0.2093, 0.25, 0.806], ["La", "4c", 0.3823, 0.25, 0.0576], ["Pt", "4c", 0.1276, 0.25, 0.3656], ["Si", "4c", 0.3025, 0.25, 0.4944], ["Si", "4c", 0.473, 0.25, 0.8105]]}}, "values": {"formation_energy_eV_per_atom": -0.949, "energy_above_hull_meV_per_atom": 21, "cohesive_energy_eV_per_atom": 5.42, "band_gap_eV": 0.0, "states_at_fermi_level_per_eV_per_atom": 0.46, "unenhanced_sommerfeld_coefficient_mJ_per_K2_per_mol_of_atoms": 1.09, "density_g_per_cm3": 6.88, "volume_Å3_per_atom": 26.88, "magnetic_order": "ferromagnetic", "kind_of_order_is_decided_in_this_method": false, "net_moment_μB_per_formula_unit": 0.86, "formation_energy_with_spin_orbit_eV_per_atom": -0.947, "band_gap_with_spin_orbit_eV": 0.0, "states_at_fermi_level_with_spin_orbit_per_eV_per_atom": 0.48, "dimensions_of_bonding": 3, "is_polar": false, "nearest_neighbours_Å": {"Pt–Si": 2.59, "La–Pt": 3.03}, "neighbours": {"La1": "1 Pt at 3.03 Å, 5 Si (4 at 3.18 and 1 at 3.45 Å) and 8 La at 3.97 to 4.25 Å", "La2": "2 Pt at 3.05 Å, 5 Si (3 at 3.16, 1 at 3.21 and 1 at 3.95 Å) and 3 La (1 at 3.68 and 2 at 3.91 Å)", "La3": "3 Pt (1 at 3.09 and 2 at 3.18 Å), 5 Si (1 at 3.15, 2 at 3.23 and 2 at 3.25 Å) and 6 La at 3.68 to 3.97 Å", "Pt": "3 Si (2 at 2.59 and 1 at 2.61 Å) and 6 La at 3.03 to 3.18 Å", "Si1": "1 Pt at 2.61 Å and 8 La (7 at 3.16 to 3.45 and 1 at 3.95 Å)", "Si2": "2 Pt at 2.59 Å (116° apart) and 7 La at 3.15 to 3.25 Å"}, "lowest_mixture_of_other_formulas": [{"formula": "La4Si3", "space_group": "I-43d", "share_of_atoms": 0.518, "formation_energy_eV_per_atom": -0.762, "structure_is_by_analogy": true}, {"formula": "LaPt", "space_group": "Cmcm", "share_of_atoms": 0.259, "formation_energy_eV_per_atom": -1.273, "structure_is_from": "the Materials Project"}, {"formula": "La2PtSi3", "space_group": "P6/mmm", "share_of_atoms": 0.222, "formation_energy_eV_per_atom": -1.102, "structure_is_from": "our own calculations"}], "energy_above_that_mixture_meV_per_atom": 21}, "notes_on_the_results": {"notes": ["DFT reaches this structure both by itself and after a learned potential has taken the relaxation's first steps. No distortion of lower symmetry was looked for, except any that an order of spins or orbitals brings, so the crystal may be unstable against one.", "The magnetic order is undecided, since a rougher run with opposed spins, which are slight within the atomic spheres, ended near or below parallel spins and wasn't followed up. DFT often gives a metal weak moments that the real one lacks, so this one's may not be real."]}, "run_times": {"relaxation_and_ground_state": ["The learned potential PET-MAD, first guess at the structure, which DFT may not use (24 atoms): 10 s on 4 vCPUs (Intel Xeon).", "r²SCAN single point, 3 runs (24 atoms): from 48 s (48 k-points, light settings) to 3.1 min (20 k-points, spin-polarised) on 4 vCPUs (Intel Xeon), summing to 5.7 min.", "r²SCAN single point, 11 runs: from 28 s (24 atoms, 48 k-points, spin-polarised, light settings) to 3.1 min (48 atoms, 24 k-points, spin-polarised, light settings) on 16 vCPUs, summing to 11 min.", "r²SCAN relaxation, 3 runs (24 atoms): from 46 s (81 k-points, 7 steps) to 3.7 min (84 k-points, spin-polarised, 8 steps) on 16 vCPUs (Intel Xeon), summing to 5.5 min.", "r²SCAN single point with band energies (24 atoms, 144 k-points, bands at 74 k-points, spin-polarised): 3.1 min on 16 vCPUs (Intel Xeon).", "r²SCAN single point with density of states (24 atoms, 32 k-points, 256-point k-mesh for the density of states, spin-polarised): 73 s on 16 vCPUs (Intel Xeon).", "r²SCAN+SOC single point with density of states (24 atoms, 32 k-points, 256-point k-mesh for the density of states): 5.4 min on 16 vCPUs (Intel Xeon).", "Together these used 7.4 vCPU-hours."]}}